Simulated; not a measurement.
{"series": "A free film of tetragonal (P4₂/nmc) HfO2 with (112) faces, 8 layers of cations thick, bare", "what_changes": "the strain", "about": "These values are gathered from the members' own records, and the series may have further members that aren't given here. A pair of members is compared in the methods that have both. The methods disagree on it if two put it in opposite orders, each by more than any stated margin, and it's otherwise too close to tell if one is within that margin. Signs are counted likewise. A percentage is null where the mean size is within the margin. Agreement between methods doesn't show that they're right.", "quantities": [{"quantity": "the mean surface energy of its two faces, in J/m²", "methods_and_checks": ["Single points, in VASP unless another code is named, on r²SCAN+rVV10 structures that the learned potential PET-MAD searched, at 0 K with static nuclei. One-shot HSE06 is HSE06's energy and levels on r²SCAN+rVV10's orbitals, without self-consistency. r²SCAN+rVV10's bare surface energies, as means over Wulff shapes, against 17 measured on oxides, nearly all by calorimetry on powders: 28% off on average (our mark is 25%), and 7 are too large in size; the changes between them are 79% off (mark 50%), and 37 of 49 go the right way. This missed our marks. The measurements disagree too: monoclinic ZrO2 has 3.45 J/m² by its heat of solution (Radha et al., 2009), and 1.93 by that of adsorbing water (Drazin and Castro, 2015). r²SCAN+rVV10's shifts of the outer atoms, against 18 from diffraction on TiO2, Al2O3, MgO and ZnO: 64% off on average (our mark is 40%), and 12 are too large in size; 16 of 18 have the right sign. This missed our marks. A search with twice the effort, from another seed, found a lower form, by over 0.02 J/m², in 0 of 40 bare films that keep their phase. The largest gain was 0.00 J/m², or 0% of their mean surface energy. The records give the forms so found, but a film with no such start may have missed as much."], "members": [{"member": "at -3% biaxial strain", "note": "A film that we count as having left this phase is 0.12 J/m² lower in r²SCAN+rVV10. Any faces with which it leaves its phase are passed over, so its faces needn't be those that it has at other thicknesses.", "r²SCAN+rVV10": 1.954, "r²SCAN": 1.68, "PBEsol": 1.569, "LDA": 1.846, "one-shot HSE06": 1.547, "HSE06": 1.545}, {"member": "at -1.5% biaxial strain", "note": "A film that we count as having left this phase is 0.04 J/m² lower in r²SCAN+rVV10.", "r²SCAN+rVV10": 2.015, "r²SCAN": 1.74, "PBEsol": 1.635, "LDA": 1.914, "one-shot HSE06": 1.602, "HSE06": 1.6}, {"member": "at its crystal's own lattice", "note": "A film that we count as having left this phase is 0.30 J/m² lower in r²SCAN+rVV10. Any faces with which it leaves its phase are passed over, so its faces needn't be those that it has at other thicknesses.", "r²SCAN+rVV10": 2.087, "r²SCAN": 1.834, "PBEsol": 1.704, "LDA": 1.913, "one-shot HSE06": 1.693, "HSE06": 1.687}, {"member": "at +1.5% biaxial strain", "note": "A film that we count as having left this phase is 0.35 J/m² lower in r²SCAN+rVV10. Any faces with which it leaves its phase are passed over, so its faces needn't be those that it has at other thicknesses.", "r²SCAN+rVV10": 2.063, "r²SCAN": 1.808, "PBEsol": 1.679, "LDA": 1.876, "one-shot HSE06": 1.643, "HSE06": 1.638}, {"member": "at +3% biaxial strain", "note": "A film that we count as having left this phase is 0.27 J/m² lower in r²SCAN+rVV10. Any faces with which it leaves its phase are passed over, so its faces needn't be those that it has at other thicknesses.", "r²SCAN+rVV10": 1.965, "r²SCAN": 1.728, "PBEsol": 1.597, "LDA": 1.775, "one-shot HSE06": 1.582, "HSE06": 1.578}, {"member": "with its lattice free", "note": "It has left its phase, as it was cut."}], "agreement": {"margin": 0.02, "all methods": {"on_each_member's_sign": {"agree": 5, "disagree": 0}, "on_each_pair's_order": {"agree": 6, "disagree": 2, "too_close_to_tell": 2}}, "r²SCAN against r²SCAN+rVV10": {"on_each_member's_sign": {"agree": 5, "disagree": 0}, "on_each_pair's_order": {"agree": 8, "disagree": 0, "too_close_to_tell": 2}, "mean_difference": -0.259, "mean_absolute_difference_as_percent_of_the_mean_size": 12.8, "mean_absolute_difference_in_changes_between_members_as_percent_of_their_mean_size": 26.6}, "PBEsol against r²SCAN+rVV10": {"on_each_member's_sign": {"agree": 5, "disagree": 0}, "on_each_pair's_order": {"agree": 9, "disagree": 0, "too_close_to_tell": 1}, "mean_difference": -0.38, "mean_absolute_difference_as_percent_of_the_mean_size": 18.8, "mean_absolute_difference_in_changes_between_members_as_percent_of_their_mean_size": 10.4}, "LDA against r²SCAN+rVV10": {"on_each_member's_sign": {"agree": 5, "disagree": 0}, "on_each_pair's_order": {"agree": 7, "disagree": 1, "too_close_to_tell": 2}, "mean_difference": -0.152, "mean_absolute_difference_as_percent_of_the_mean_size": 7.5, "mean_absolute_difference_in_changes_between_members_as_percent_of_their_mean_size": 70.6}, "one-shot HSE06 against r²SCAN+rVV10": {"on_each_member's_sign": {"agree": 5, "disagree": 0}, "on_each_pair's_order": {"agree": 8, "disagree": 0, "too_close_to_tell": 2}, "mean_difference": -0.403, "mean_absolute_difference_as_percent_of_the_mean_size": 20.0, "mean_absolute_difference_in_changes_between_members_as_percent_of_their_mean_size": 25.5}, "HSE06 against r²SCAN+rVV10": {"on_each_member's_sign": {"agree": 5, "disagree": 0}, "on_each_pair's_order": {"agree": 9, "disagree": 0, "too_close_to_tell": 1}, "mean_difference": -0.407, "mean_absolute_difference_as_percent_of_the_mean_size": 20.2, "mean_absolute_difference_in_changes_between_members_as_percent_of_their_mean_size": 25.0}}}, {"quantity": "the film's energy over the compound's usual crystal, in meV per cation", "methods_and_checks": ["Single points, in VASP unless another code is named, on r²SCAN+rVV10 structures that the learned potential PET-MAD searched, at 0 K with static nuclei. One-shot HSE06 is HSE06's energy and levels on r²SCAN+rVV10's orbitals, without self-consistency. r²SCAN+rVV10's bare surface energies, as means over Wulff shapes, against 17 measured on oxides, nearly all by calorimetry on powders: 28% off on average (our mark is 25%), and 7 are too large in size; the changes between them are 79% off (mark 50%), and 37 of 49 go the right way. This missed our marks. The measurements disagree too: monoclinic ZrO2 has 3.45 J/m² by its heat of solution (Radha et al., 2009), and 1.93 by that of adsorbing water (Drazin and Castro, 2015). r²SCAN+rVV10's shifts of the outer atoms, against 18 from diffraction on TiO2, Al2O3, MgO and ZnO: 64% off on average (our mark is 40%), and 12 are too large in size; 16 of 18 have the right sign. This missed our marks. A search with twice the effort, from another seed, found a lower form, by over 0.02 J/m², in 0 of 40 bare films that keep their phase. The largest gain was 0.00 J/m², or 0% of their mean surface energy. The records give the forms so found, but a film with no such start may have missed as much."], "members": [{"member": "at -3% biaxial strain", "note": "A film that we count as having left this phase is 0.12 J/m² lower in r²SCAN+rVV10. Any faces with which it leaves its phase are passed over, so its faces needn't be those that it has at other thicknesses.", "r²SCAN+rVV10": 715.0, "r²SCAN": 667.7, "PBEsol": 615.2, "LDA": 643.1, "one-shot HSE06": 632.0, "HSE06": 630.1}, {"member": "at -1.5% biaxial strain", "note": "A film that we count as having left this phase is 0.04 J/m² lower in r²SCAN+rVV10.", "r²SCAN+rVV10": 698.3, "r²SCAN": 646.2, "PBEsol": 599.5, "LDA": 641.4, "one-shot HSE06": 612.4, "HSE06": 610.7}, {"member": "at its crystal's own lattice", "note": "A film that we count as having left this phase is 0.30 J/m² lower in r²SCAN+rVV10. Any faces with which it leaves its phase are passed over, so its faces needn't be those that it has at other thicknesses.", "r²SCAN+rVV10": 720.0, "r²SCAN": 667.9, "PBEsol": 618.1, "LDA": 657.2, "one-shot HSE06": 635.8, "HSE06": 633.4}, {"member": "at +1.5% biaxial strain", "note": "A film that we count as having left this phase is 0.35 J/m² lower in r²SCAN+rVV10. Any faces with which it leaves its phase are passed over, so its faces needn't be those that it has at other thicknesses.", "r²SCAN+rVV10": 744.5, "r²SCAN": 684.9, "PBEsol": 638.2, "LDA": 690.6, "one-shot HSE06": 647.4, "HSE06": 645.5}, {"member": "at +3% biaxial strain", "note": "A film that we count as having left this phase is 0.27 J/m² lower in r²SCAN+rVV10. Any faces with which it leaves its phase are passed over, so its faces needn't be those that it has at other thicknesses.", "r²SCAN+rVV10": 767.4, "r²SCAN": 704.9, "PBEsol": 659.1, "LDA": 721.6, "one-shot HSE06": 672.1, "HSE06": 670.4}, {"member": "with its lattice free", "note": "It has left its phase, as it was cut.", "r²SCAN+rVV10": 564.3, "r²SCAN": 509.7, "PBEsol": 466.7, "LDA": 513.1, "one-shot HSE06": 475.0, "HSE06": 474.0}], "agreement": {"margin": 3.0, "all methods": {"on_each_member's_sign": {"agree": 6, "disagree": 0}, "on_each_pair's_order": {"agree": 13, "disagree": 0, "too_close_to_tell": 2}}, "r²SCAN against r²SCAN+rVV10": {"on_each_member's_sign": {"agree": 6, "disagree": 0}, "on_each_pair's_order": {"agree": 14, "disagree": 0, "too_close_to_tell": 1}, "mean_difference": -54.7, "mean_absolute_difference_as_percent_of_the_mean_size": 7.8, "mean_absolute_difference_in_changes_between_members_as_percent_of_their_mean_size": 8.7}, "PBEsol against r²SCAN+rVV10": {"on_each_member's_sign": {"agree": 6, "disagree": 0}, "on_each_pair's_order": {"agree": 14, "disagree": 0, "too_close_to_tell": 1}, "mean_difference": -102.0, "mean_absolute_difference_as_percent_of_the_mean_size": 14.6, "mean_absolute_difference_in_changes_between_members_as_percent_of_their_mean_size": 6.7}, "LDA against r²SCAN+rVV10": {"on_each_member's_sign": {"agree": 6, "disagree": 0}, "on_each_pair's_order": {"agree": 14, "disagree": 0, "too_close_to_tell": 1}, "mean_difference": -57.1, "mean_absolute_difference_as_percent_of_the_mean_size": 8.1, "mean_absolute_difference_in_changes_between_members_as_percent_of_their_mean_size": 14.5}, "one-shot HSE06 against r²SCAN+rVV10": {"on_each_member's_sign": {"agree": 6, "disagree": 0}, "on_each_pair's_order": {"agree": 15, "disagree": 0}, "mean_difference": -89.1, "mean_absolute_difference_as_percent_of_the_mean_size": 12.7, "mean_absolute_difference_in_changes_between_members_as_percent_of_their_mean_size": 9.2}, "HSE06 against r²SCAN+rVV10": {"on_each_member's_sign": {"agree": 6, "disagree": 0}, "on_each_pair's_order": {"agree": 15, "disagree": 0}, "mean_difference": -90.9, "mean_absolute_difference_as_percent_of_the_mean_size": 13.0, "mean_absolute_difference_in_changes_between_members_as_percent_of_their_mean_size": 9.0}}}, {"quantity": "the film's gap, in eV", "methods_and_checks": ["Single points, in VASP unless another code is named, on r²SCAN+rVV10 structures that the learned potential PET-MAD searched, at 0 K with static nuclei. One-shot HSE06 is HSE06's energy and levels on r²SCAN+rVV10's orbitals, without self-consistency. The crystals' ionisation energies in HSE06, one-shot or self-consistent, against 9 from photoemission on oxides and GaN: 7% off on average (our mark is 10%), and 3 are too large in size; the changes between them are 71% off (mark 50%), and 24 of 27 go the right way. This missed our marks. A search with twice the effort, from another seed, found a lower form, by over 0.02 J/m², in 0 of 40 bare films that keep their phase. The largest gain was 0.00 J/m², or 0% of their mean surface energy. The records give the forms so found, but a film with no such start may have missed as much. One-shot gaps are wider than self-consistent ones by 10% in TiO2, 32% in CeO2, and within 5% of them in our other compounds that had both."], "members": [{"member": "at -3% biaxial strain", "note": "A film that we count as having left this phase is 0.12 J/m² lower in r²SCAN+rVV10. Any faces with which it leaves its phase are passed over, so its faces needn't be those that it has at other thicknesses.", "r²SCAN+rVV10": 3.62, "one-shot HSE06": 4.9, "HSE06": 4.8}, {"member": "at -1.5% biaxial strain", "note": "A film that we count as having left this phase is 0.04 J/m² lower in r²SCAN+rVV10.", "r²SCAN+rVV10": 3.92, "one-shot HSE06": 5.18, "HSE06": 5.05}, {"member": "at its crystal's own lattice", "note": "A film that we count as having left this phase is 0.30 J/m² lower in r²SCAN+rVV10. Any faces with which it leaves its phase are passed over, so its faces needn't be those that it has at other thicknesses.", "r²SCAN+rVV10": 4.03, "one-shot HSE06": 5.09, "HSE06": 4.94}, {"member": "at +1.5% biaxial strain", "note": "A film that we count as having left this phase is 0.35 J/m² lower in r²SCAN+rVV10. Any faces with which it leaves its phase are passed over, so its faces needn't be those that it has at other thicknesses.", "r²SCAN+rVV10": 3.93, "one-shot HSE06": 4.96, "HSE06": 4.8}, {"member": "at +3% biaxial strain", "note": "A film that we count as having left this phase is 0.27 J/m² lower in r²SCAN+rVV10. Any faces with which it leaves its phase are passed over, so its faces needn't be those that it has at other thicknesses.", "r²SCAN+rVV10": 4.22, "one-shot HSE06": 5.25, "HSE06": 5.1}, {"member": "with its lattice free", "note": "It has left its phase, as it was cut.", "r²SCAN+rVV10": 4.31, "one-shot HSE06": 5.56, "HSE06": 5.44}], "agreement": {"margin": 0.05, "all methods": {"on_each_member's_sign": {"agree": 6, "disagree": 0}, "on_each_pair's_order": {"agree": 11, "disagree": 1, "too_close_to_tell": 3}}, "one-shot HSE06 against r²SCAN+rVV10": {"on_each_member's_sign": {"agree": 6, "disagree": 0}, "on_each_pair's_order": {"agree": 13, "disagree": 1, "too_close_to_tell": 1}, "mean_difference": 1.15, "mean_absolute_difference_as_percent_of_the_mean_size": 28.8, "mean_absolute_difference_in_changes_between_members_as_percent_of_their_mean_size": 47.9}, "HSE06 against r²SCAN+rVV10": {"on_each_member's_sign": {"agree": 6, "disagree": 0}, "on_each_pair's_order": {"agree": 11, "disagree": 1, "too_close_to_tell": 3}, "mean_difference": 1.02, "mean_absolute_difference_as_percent_of_the_mean_size": 25.4, "mean_absolute_difference_in_changes_between_members_as_percent_of_their_mean_size": 56.6}}}, {"quantity": "the crystal's ionisation energy through the film's faces, as their mean, in eV", "methods_and_checks": ["Single points, in VASP unless another code is named, on r²SCAN+rVV10 structures that the learned potential PET-MAD searched, at 0 K with static nuclei. One-shot HSE06 is HSE06's energy and levels on r²SCAN+rVV10's orbitals, without self-consistency. The crystals' ionisation energies in HSE06, one-shot or self-consistent, against 9 from photoemission on oxides and GaN: 7% off on average (our mark is 10%), and 3 are too large in size; the changes between them are 71% off (mark 50%), and 24 of 27 go the right way. This missed our marks. A search with twice the effort, from another seed, found a lower form, by over 0.02 J/m², in 0 of 40 bare films that keep their phase. The largest gain was 0.00 J/m², or 0% of their mean surface energy. The records give the forms so found, but a film with no such start may have missed as much. One-shot gaps are wider than self-consistent ones by 10% in TiO2, 32% in CeO2, and within 5% of them in our other compounds that had both."], "members": [{"member": "at -3% biaxial strain", "note": "A film that we count as having left this phase is 0.12 J/m² lower in r²SCAN+rVV10. Any faces with which it leaves its phase are passed over, so its faces needn't be those that it has at other thicknesses.", "r²SCAN+rVV10": 7.34, "one-shot HSE06": 8.07, "HSE06": 8.05}, {"member": "at -1.5% biaxial strain", "note": "A film that we count as having left this phase is 0.04 J/m² lower in r²SCAN+rVV10.", "r²SCAN+rVV10": 7.32, "one-shot HSE06": 8.03, "HSE06": 8.03}, {"member": "at its crystal's own lattice", "note": "A film that we count as having left this phase is 0.30 J/m² lower in r²SCAN+rVV10. Any faces with which it leaves its phase are passed over, so its faces needn't be those that it has at other thicknesses.", "r²SCAN+rVV10": 6.26, "one-shot HSE06": 6.97, "HSE06": 6.91}, {"member": "at +1.5% biaxial strain", "note": "A film that we count as having left this phase is 0.35 J/m² lower in r²SCAN+rVV10. Any faces with which it leaves its phase are passed over, so its faces needn't be those that it has at other thicknesses.", "r²SCAN+rVV10": 6.71, "one-shot HSE06": 7.44, "HSE06": 7.41}, {"member": "at +3% biaxial strain", "note": "A film that we count as having left this phase is 0.27 J/m² lower in r²SCAN+rVV10. Any faces with which it leaves its phase are passed over, so its faces needn't be those that it has at other thicknesses.", "r²SCAN+rVV10": 6.29, "one-shot HSE06": 7.01, "HSE06": 6.96}, {"member": "with its lattice free", "note": "It has left its phase, as it was cut."}], "agreement": {"margin": 0.05, "all methods": {"on_each_member's_sign": {"agree": 5, "disagree": 0}, "on_each_pair's_order": {"agree": 8, "disagree": 0, "too_close_to_tell": 2}}, "one-shot HSE06 against r²SCAN+rVV10": {"on_each_member's_sign": {"agree": 5, "disagree": 0}, "on_each_pair's_order": {"agree": 8, "disagree": 0, "too_close_to_tell": 2}, "mean_difference": 0.72, "mean_absolute_difference_as_percent_of_the_mean_size": 10.6, "mean_absolute_difference_in_changes_between_members_as_percent_of_their_mean_size": 1.9}, "HSE06 against r²SCAN+rVV10": {"on_each_member's_sign": {"agree": 5, "disagree": 0}, "on_each_pair's_order": {"agree": 8, "disagree": 0, "too_close_to_tell": 2}, "mean_difference": 0.688, "mean_absolute_difference_as_percent_of_the_mean_size": 10.1, "mean_absolute_difference_in_changes_between_members_as_percent_of_their_mean_size": 5.0}}}, {"quantity": "the mean surface stress, in N/m", "methods_and_checks": ["Single points, in VASP unless another code is named, on r²SCAN+rVV10 structures that the learned potential PET-MAD searched, at 0 K with static nuclei. One-shot HSE06 is HSE06's energy and levels on r²SCAN+rVV10's orbitals, without self-consistency. It hasn't been checked against measurements. A search with twice the effort, from another seed, found a lower form, by over 0.02 J/m², in 0 of 40 bare films that keep their phase. The largest gain was 0.00 J/m², or 0% of their mean surface energy. The records give the forms so found, but a film with no such start may have missed as much."], "members": [{"member": "at -3% biaxial strain", "note": "A film that we count as having left this phase is 0.12 J/m² lower in r²SCAN+rVV10. Any faces with which it leaves its phase are passed over, so its faces needn't be those that it has at other thicknesses.", "r²SCAN+rVV10": 4.5}, {"member": "at -1.5% biaxial strain", "note": "A film that we count as having left this phase is 0.04 J/m² lower in r²SCAN+rVV10.", "r²SCAN+rVV10": 3.24}, {"member": "at its crystal's own lattice", "note": "A film that we count as having left this phase is 0.30 J/m² lower in r²SCAN+rVV10. Any faces with which it leaves its phase are passed over, so its faces needn't be those that it has at other thicknesses.", "r²SCAN+rVV10": 0.37}, {"member": "at +1.5% biaxial strain", "note": "A film that we count as having left this phase is 0.35 J/m² lower in r²SCAN+rVV10. Any faces with which it leaves its phase are passed over, so its faces needn't be those that it has at other thicknesses.", "r²SCAN+rVV10": -3.23}, {"member": "at +3% biaxial strain", "note": "A film that we count as having left this phase is 0.27 J/m² lower in r²SCAN+rVV10. Any faces with which it leaves its phase are passed over, so its faces needn't be those that it has at other thicknesses.", "r²SCAN+rVV10": -2.14}]}]}